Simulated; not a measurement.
{"formula": "RbBiMnI6", "space_group": "P312", "property": "effective masses", "method": {"name": "r²SCAN+U+rVV10 without spin–orbit coupling or phonons, as the bare bands' conductivity masses, averaged over each edge's carriers at 300 K", "program": "The DFT code and BoltzTraP2 26.3.1"}, "notes": ["A carrier's mass is the harmonic mean over directions.", "The distance to the next band is the least at one k-point, among the states within 0.1 eV of the edge.", "The masses are averaged over magnetic domains.", "Spin–orbit coupling on its heavy atoms can change the masses markedly.", "The moments are held in their order, which a real crystal may have lost at 300 K. Another order, even of nearly the same energy, can halve or double a heavy mass.", "These masses can depend strongly on the U, and with the same U two codes differed by a quarter in one of our tests. Real carriers in such a crystal may hop as small polarons, which are left out.", "The remaining notes are on the crystal's structure and ground state.", "In our tests on five chlorides and bromides, the gap in r²SCAN with a U was up to 1.5 eV too narrow.", "With spin–orbit coupling a gap in r²SCAN+U+rVV10 is usually too narrow, so it needn't be nearer the real one than the gap without.", "r²SCAN+U+rVV10 can choose the wrong magnetic order, or give one to a crystal that really has none."], "caution": "Some of these results are doubtful; see the notes after them.", "values": {"electron_mass_mₑ": 1.1, "electron_masses_by_direction_mₑ": {"in the ab plane": 1.2, "along c": 0.94}, "electron_density_of_states_mass_mₑ": 1.9, "effective_density_of_conduction_states_at_300_K_per_cm3": 6.5e+19, "distance_to_the_next_conduction_band_of_its_spin_eV": 0.01, "hole_mass_mₑ": 10, "hole_masses_by_direction_mₑ": {"in the ab plane": 8.1, "along c": 23}, "hole_density_of_states_mass_mₑ": 11, "effective_density_of_valence_states_at_300_K_per_cm3": 9.4e+20, "distance_to_the_next_valence_band_of_its_spin_eV": 0.0}, "structure": {"cell": {"a": 7.744, "c": 7.7}, "sites": [["Rb", "1a", 0, 0, 0], ["Bi", "1d", "1/3", "2/3", 0.5], ["Mn", "1f", "2/3", "1/3", 0.5], ["I", "6l", 0.3797, 0.016, 0.2741]], "relaxed_in": "r²SCAN+U+rVV10 (U = 1.7 eV on Mn)", "starting_structure": "a calculated one from the Alexandria database"}, "ground_state": {"method": "r²SCAN+U+rVV10", "program": "dft", "energy_above_hull_meV_per_atom": 41, "magnetic_order": "antiferromagnetic"}, "notes_on_the_results": {"notes": ["The magnetic cell is twice as large as the crystal's primitive cell. That folds the bands, so the next band can be the same one, brought from another wavevector.", "The remaining notes are on the crystal's structure and ground state.", "The spins lie 7.7 Å or more apart and hardly couple, so they would be paramagnetic at all but the lowest temperatures.", "The ground state's band edges weren't searched for again with spin–orbit coupling, so its gap with that may be too wide."], "on_the_method": {"known_error": "We have no test on magnets or on bands as narrow as its holes', whose masses depend strongly on the functional and the U, and whose real carriers often hop as small polarons."}}, "run_times": {"this_property": ["r²SCAN+U+rVV10 single point with band energies, 6 runs (18 atoms, 96 k-points, spin-polarised): from 37 s (bands at 27 k-points) to 11 min (bands at 320 k-points) on 16 vCPUs, summing to 22 min.", "BoltzTraP2, band interpolation and Boltzmann transport (18 atoms, 28 bands, 438 irreducible k-points): 6 s on 4 vCPUs (AMD EPYC).", "Together these used 5.9 vCPU-hours."]}}